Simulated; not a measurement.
{"formula": "RbMgSn", "space_group": "C2/m", "property": "orbital make-up of the electronic states", "method": {"name": "r²SCAN, with Löwdin's projections of the states", "program": "our DFT code", "known_error": "In our tests on 61 crystals, our DFT code and VASP agreed within 0.05 eV on a centre and 1 point on a share nine times in ten, but another choice of orbitals often changes a share by 10 to 60% of itself, and typically moves a centre by 0.1 eV, or by 0.3 for an early metal's d and 0.7 for a metal's p."}, "notes": ["Our DFT code projects the states on free atoms' orbitals, made orthogonal by Löwdin's method, and our own script averages over energy, so counts and shares are approximate.", "A shell's centre is the mean energy of the middle 80% of its filled states, over all its element's atoms, and its marks are the means around their 10% and 90% points. Its count includes its share of the bonds, so a formally empty shell has one too.", "Energies are from the valence-band top, and states are counted down to −17 eV. A shell may have gaps between its marks, so its centre is a mean and needn't be a level. Weight in a distant band can pull a mark far out, and the centre too.", "The shares of the highest filled and the lowest empty state are means over any states that are degenerate with them. Those within 0.3 eV can differ, since a flatter band nearby can outweigh that state.", "The rest of the states lies in shells that aren't named, such as most elements' outer s, or in no orbital, as between the atoms. Most metals' empty p shells aren't projected on, so their neighbours' counts and shares take in part of that weight.", "These states are calculated without spin–orbit coupling, which would split Rb 4p and Sn 5p."], "caution": "The crystal's structure or ground state is in some doubt; see the notes after the results.", "structure": {"cell": {"a": 6.656, "b": 7.933, "c": 8.217, "beta": 95.94}, "sites": [["Rb", "4i", 0.2378, 0, 0.3631], ["Mg", "4g", 0, 0.2008, 0], ["Sn", "4i", 0.3156, 0, 0.8485]], "relaxed_in": "r²SCAN", "starting_structure": "a calculated one from the Alexandria database"}, "values": {"filled_shells": {"Rb 4p": {"electrons_per_atom": 6.0, "centre_eV": -12.83, "lower_mark_eV": -13.0, "upper_mark_eV": -12.7}, "Sn 5s": {"electrons_per_atom": 1.7, "centre_eV": -6.91, "lower_mark_eV": -8.1, "upper_mark_eV": -4.1}, "Sn 5p": {"electrons_per_atom": 3.9, "centre_eV": -1.53, "lower_mark_eV": -3.5, "upper_mark_eV": -0.4}}, "shares_within_0.3_eV_of_the_valence_band_top_percent": {"Sn 5p": 87, "Sn 5s": 1, "the rest": 12}, "shares_within_0.3_eV_of_the_conduction_band_bottom_percent": {"Sn 5p": 58, "Sn 5s": 5, "the rest": 37}, "shares_of_the_highest_filled_state_percent": {"Sn 5p": 91, "the rest": 9}, "shares_of_the_lowest_empty_state_percent": {"Sn 5p": 60, "Sn 5s": 4, "the rest": 36}}, "ground_state": {"method": "r²SCAN", "program": "our DFT code", "energy_above_hull_meV_per_atom": 29, "magnetic_order": "none"}, "notes_on_the_results": {"notes": ["The highest energy at which Rb 4p holds most of the states is −12.68 eV, and the next band begins 4.20 eV above that.", "The remaining notes are on the crystal's structure and ground state.", "In r²SCAN, a gap as narrow as this crystal's is often half the real one, or less."]}, "run_times": {"this_property": ["Our DFT code, r²SCAN single point with density of states (6 atoms, 144 k-points, 847-point k-mesh for the density of states): 51 s on 16 vCPUs (Intel Xeon)."]}}